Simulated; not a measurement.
{"material": "amorphous SiO₂/largely crystalline HfO₂ with an oxide layer of 75% Th and 25% Mg", "family": "dipole layers between amorphous silica and largely crystalline hafnia", "design": {"dopant": "Th", "codopant": "Mg", "share": 25}, "added_cations_1e14_per_cm2": {"Mg": 1.81, "Th": 5.44}, "method": "Learned potentials made this structure. NEP89 quenched the two films, and PET-MAD relaxed them, and then, with every mass set to 25 u, melted the middle of the stack at 5000 K, held it at 3200 K for 4.5 ps, cooled it to 1400 K in 9 ps and then to 100 K, and relaxed it. r²SCAN at 500 eV (PAW, Γ point, dipole correction) then relaxed it for up to 12 steps, towards 0.12 eV/Å. Atoms tagged 0 stayed where the potentials put them, and those tagged 2 moved as one body. The undoped stacks' and crystalline oxides' values were calculated beforehand in the DFT code, with the same PAW files. A threshold shift is the vacuum step of a blank, which is the same stack with a layer of HfO₂, less this stack's.", "check_against_measurements": "This method missed its check: for six elements, differences between mean shifts were 0.32 V off, where 0.25 was allowed and predicting no change gives 0.44. That supports a large change's direction, and not its size. The other quantities are unchecked. No measured shift was compared for Th.", "limits": "There is no silicon channel, gate metal or fixed charge, and the layer was put at the interface by hand. The potentials have no explicit long-range electrostatics. PET-MAD's energies favour large dipoles more than r²SCAN's do, so it probably exaggerates differences between layers. The slab's free faces can set its gap. The melt's height is fixed by an assumed volume for each oxide, which the added thickness mostly repeats.", "note": "This is one small glass. Its step scatters from glass to glass by 0.6 to 1.2 V, depending on the layer, so only the mean of many is a prediction. A state's shares are as the DFT code divides it among the atoms, and another division would give other shares.", "zero_of_the_shifts": "The blank only adds HfO₂ to HfO₂, which should shift nothing, yet its vacuum step lies 0.26 ± 0.05 V from that of the stack with no layer, for an unknown cause. So the zero of these shifts is unsure by about that much, and those from the blank were mostly more negative than the measured ones.", "threshold_shift_of_all_cells_V": {"mean": -0.426, "standard_error": 0.066, "cells": 126, "mean_from_the_stack_with_no_layer": -0.151}, "r2SCAN": {"vacuum_step_hafnia_less_silica_eV": -1.831, "slab_gap_eV": 3.849, "highest_filled_state_shares": {"O": 0.94, "Si": 0.03, "Hf": 0.0, "Mg": 0.0, "Th": 0.03}, "lowest_empty_state_shares": {"O": 0.38, "Si": 0.0, "Hf": 0.61, "Mg": 0.0, "Th": 0.01}, "threshold_shift_V": 0.155, "largest_force_left_eV_per_angstrom": 0.105, "dopants": {"Mg": {"effective_coordination_number": 4.14, "oxygen_bond_angstrom": 2.009, "share_of_its_oxygens_on_Si": 0.5, "share_of_its_oxygens_on_Hf": 0.38}, "Th": {"effective_coordination_number": 6.0, "oxygen_bond_angstrom": 2.353, "share_of_its_oxygens_on_Si": 0.41, "share_of_its_oxygens_on_Hf": 0.59}}, "Si_O_Si_bridges": 42, "oxygens_on_one_Si": 12, "O_O_bonds": 0}, "structure_from_the_learned_potentials": {"cell_angstrom": [10.5, 10.5, 29.0], "elements": "O O O O Si O O Si Si Si O O Si O O O O Si Si O O O O O Si Si O Si O O O O O Si Si Si O Si Si Si Si O O O O O O Si O O O O O O O O O O Si Si Si O O Si O O Si O O O Si O O O Hf O O Hf O O O Hf O O Hf O Hf Hf O O O O Hf Hf Hf O O O Hf Hf O O O O O O O Hf Hf Hf Hf O O Hf Hf O O O O Hf O O Hf Hf O Hf O Hf O O O Hf O O O O O O Hf O O O O O Mg O Th O O Th O Th O O O O O Th O O Th O O O Mg Th", "tags": "0100101111100111011011101001101010000000011100100110101000010000011011102121121212222122211211122112222222111111122211111211211212121212222212111111111111111111111111", "positions_angstrom": [[6.782, 2.084, 7.277], [9.596, 8.502, 10.333], [2.41, 1.189, 8.074], [6.141, 0.869, 5.038], [1.416, 6.17, 11.65], [6.708, 7.78, 6.306], [4.761, 7.964, 11.497], [9.167, 2.254, 10.948], [9.96, 5.011, 9.532], [6.256, 8.581, 11.704], [2.686, 2.911, 12.016], [4.824, 8.987, 5.158], [7.979, 6.825, 6.724], [5.196, 2.253, 11.802], [4.777, 6.033, 9.747], [0.78, 5.425, 10.372], [10.348, 5.186, 7.959], [2.342, 0.434, 9.56], [8.45, 7.552, 9.672], [9.706, 1.882, 7.68], [1.306, 0.709, 10.761], [10.287, 9.734, 12.756], [8.756, 5.992, 10.019], [5.014, 4.557, 7.474], [6.324, 1.249, 11.22], [10.426, 5.354, 6.344], [1.465, 5.712, 5.892], [3.492, 7.38, 15.975], [2.203, 9.377, 9.072], [2.702, 5.34, 8.17], [9.449, 3.545, 10.019], [10.083, 3.88, 5.787], [9.984, 2.287, 12.332], [9.359, 0.531, 8.514], [7.016, 2.098, 5.664], [4.957, 0.007, 5.766], [5.346, 5.989, 5.216], [6.513, 0.741, 8.134], [1.21, 9.049, 7.798], [5.143, 7.518, 5.826], [9.977, 2.309, 6.133], [7.076, 8.046, 10.381], [1.258, 7.779, 11.589], [3.6, 7.242, 17.64], [9.336, 6.486, 5.848], [7.905, 10.429, 8.153], [3.69, 1.009, 10.27], [2.366, 6.455, 7.043], [0.948, 1.643, 5.798], [6.285, 10.218, 11.756], [6.223, 1.222, 9.619], [7.331, 5.355, 6.913], [0.89, 5.512, 13.024], [8.602, 1.874, 5.324], [3.95, 3.596, 9.747], [1.222, 7.476, 7.588], [6.362, 3.542, 5.264], [3.753, 7.246, 6.689], [2.174, 0.802, 6.478], [4.519, 6.366, 11.321], [5.979, 4.816, 6.194], [10.334, 9.829, 8.073], [5.356, 10.391, 7.363], [4.13, 4.898, 8.791], [1.809, 9.721, 6.45], [3.01, 5.892, 11.736], [3.83, 2.499, 10.938], [3.577, 0.885, 5.658], [9.302, 0.931, 10.055], [5.355, 5.505, 12.392], [10.284, 8.413, 11.811], [8.545, 7.534, 8.044], [7.664, 5.606, 22.136], [7.688, 9.482, 16.688], [2.412, 6.726, 22.433], [1.272, 4.237, 19.161], [2.671, 8.722, 15.66], [9.414, 1.474, 22.434], [8.036, 0.567, 14.373], [7.662, 8.133, 21.944], [0.061, 4.879, 16.637], [4.162, 4.142, 23.533], [4.154, 2.885, 21.95], [5.913, 8.098, 23.896], [2.412, 1.477, 22.434], [4.917, 7.117, 15.285], [5.914, 6.724, 22.428], [4.162, 9.391, 23.531], [2.415, 5.292, 23.962], [10.191, 8.326, 15.949], [9.797, 9.221, 18.87], [0.659, 8.132, 21.946], [7.631, 2.446, 19.812], [3.998, 2.235, 16.217], [3.728, 0.38, 19.107], [5.916, 5.29, 23.956], [0.66, 2.883, 21.952], [3.199, 0.488, 17.213], [7.82, 5.683, 19.742], [5.914, 1.475, 22.432], [9.413, 2.847, 23.904], [2.41, 8.099, 23.902], [5.912, 0.039, 23.959], [2.414, 0.041, 23.96], [4.162, 0.36, 22.14], [7.662, 2.882, 21.948], [2.164, 9.479, 19.228], [9.616, 6.609, 16.824], [2.14, 5.318, 17.721], [0.66, 2.52, 19.721], [4.185, 7.419, 19.55], [2.388, 6.993, 20.345], [0.524, 0.786, 15.347], [0.662, 9.388, 23.531], [7.663, 9.387, 23.529], [9.414, 0.037, 23.961], [3.81, 5.178, 19.045], [6.026, 6.812, 20.198], [5.76, 1.635, 20.352], [7.602, 1.042, 16.309], [4.285, 2.36, 18.369], [7.663, 0.358, 22.142], [0.667, 8.036, 19.812], [4.473, 3.511, 19.916], [9.412, 8.096, 23.899], [0.273, 2.807, 16.201], [0.811, 6.969, 18.087], [7.664, 4.141, 23.529], [6.34, 4.148, 19.796], [9.412, 5.29, 23.958], [8.451, 6.525, 15.159], [0.663, 4.139, 23.535], [2.473, 1.665, 20.259], [5.912, 2.85, 23.9], [7.984, 4.352, 13.636], [0.663, 0.356, 22.141], [0.665, 5.605, 22.142], [2.412, 2.849, 23.906], [9.415, 6.724, 22.429], [4.154, 8.135, 21.946], [9.408, 1.622, 20.369], [4.162, 5.608, 22.141], [5.059, 9.304, 19.179], [8.005, 6.809, 18.079], [9.5, 5.587, 13.566], [4.736, 4.011, 15.185], [7.603, 9.196, 18.859], [6.817, 8.043, 13.126], [0.501, 1.666, 17.923], [1.195, 9.847, 16.904], [9.422, 7.377, 12.723], [8.577, 8.891, 14.359], [9.438, 6.806, 20.34], [8.792, 2.614, 15.898], [0.795, 3.203, 14.31], [3.07, 1.876, 14.501], [7.601, 0.97, 18.415], [1.314, 1.156, 13.031], [5.807, 1.522, 16.047], [8.807, 4.023, 19.282], [2.734, 4.303, 14.035], [2.351, 3.566, 16.584], [7.676, 2.068, 11.651], [2.53, 6.057, 15.706], [8.46, 2.456, 13.712], [6.324, 5.568, 14.38]]}, "structure_after_r2SCAN": {"cell_angstrom": [10.5, 10.5, 29.0], "elements": "O O O O Si O O Si Si Si O O Si O O O O Si Si O O O O O Si Si O Si O O O O O Si Si Si O Si Si Si Si O O O O O O Si O O O O O O O O O O Si Si Si O O Si O O Si O O O Si O O O Hf O O Hf O O O Hf O O Hf O Hf Hf O O O O Hf Hf Hf O O O Hf Hf O O O O O O O Hf Hf Hf Hf O O Hf Hf O O O O Hf O O Hf Hf O Hf O Hf O O O Hf O O O O O O Hf O O O O O Mg O Th O O Th O Th O O O O O Th O O Th O O O Mg Th", "tags": "0100101111100111011011101001101010000000011100100110101000010000011011102121121212222122211211122112222222111111122211111211211212121212222212111111111111111111111111", "positions_angstrom": [[6.782, 2.084, 7.277], [9.692, 8.514, 10.253], [2.41, 1.189, 8.074], [6.141, 0.869, 5.038], [1.527, 6.211, 11.573], [6.708, 7.78, 6.306], [4.862, 7.992, 11.496], [9.228, 2.265, 10.92], [10.001, 5.022, 9.531], [6.359, 8.618, 11.686], [2.742, 2.936, 11.914], [4.824, 8.987, 5.158], [7.979, 6.825, 6.724], [5.238, 2.249, 11.776], [4.827, 6.056, 9.687], [0.837, 5.432, 10.349], [10.348, 5.186, 7.959], [2.369, 0.425, 9.533], [8.513, 7.56, 9.661], [9.706, 1.882, 7.68], [1.317, 0.735, 10.693], [10.433, 9.756, 12.655], [8.808, 6.005, 10.037], [5.014, 4.557, 7.474], [6.398, 1.276, 11.211], [10.426, 5.354, 6.344], [1.465, 5.712, 5.892], [3.732, 7.501, 15.772], [2.23, 9.368, 9.052], [2.702, 5.34, 8.17], [9.508, 3.547, 9.989], [10.083, 3.88, 5.787], [10.075, 2.292, 12.28], [9.359, 0.531, 8.514], [7.016, 2.098, 5.664], [4.957, 0.007, 5.766], [5.346, 5.989, 5.216], [6.513, 0.741, 8.134], [1.21, 9.049, 7.798], [5.143, 7.518, 5.826], [9.977, 2.309, 6.133], [7.152, 8.087, 10.356], [1.398, 7.818, 11.462], [3.838, 7.397, 17.44], [9.336, 6.486, 5.848], [7.905, 10.429, 8.153], [3.726, 0.974, 10.253], [2.366, 6.455, 7.043], [0.948, 1.643, 5.798], [6.386, 10.251, 11.763], [6.239, 1.232, 9.619], [7.331, 5.355, 6.913], [1.06, 5.596, 12.983], [8.602, 1.874, 5.324], [4.012, 3.574, 9.701], [1.222, 7.476, 7.588], [6.362, 3.542, 5.264], [3.753, 7.246, 6.689], [2.174, 0.802, 6.478], [4.63, 6.4, 11.26], [5.979, 4.816, 6.194], [10.334, 9.829, 8.073], [5.356, 10.391, 7.363], [4.13, 4.898, 8.791], [1.809, 9.721, 6.45], [3.117, 5.914, 11.645], [3.894, 2.476, 10.877], [3.577, 0.885, 5.658], [9.305, 0.922, 10.056], [5.442, 5.516, 12.324], [10.423, 8.443, 11.702], [8.545, 7.534, 8.044], [7.994, 5.743, 21.931], [7.927, 9.564, 16.542], [2.742, 6.862, 22.228], [1.611, 4.344, 18.998], [2.895, 8.819, 15.402], [9.744, 1.61, 22.229], [8.258, 0.639, 14.255], [7.992, 8.269, 21.739], [0.337, 4.978, 16.457], [4.492, 4.278, 23.328], [4.484, 3.022, 21.745], [6.243, 8.235, 23.691], [2.742, 1.613, 22.229], [5.18, 7.248, 15.14], [6.244, 6.861, 22.223], [4.492, 9.527, 23.326], [2.745, 5.428, 23.758], [10.446, 8.413, 15.792], [10.129, 9.312, 18.662], [0.99, 8.268, 21.742], [7.956, 2.565, 19.606], [4.257, 2.341, 16.026], [4.045, 0.466, 18.893], [6.246, 5.426, 23.751], [0.991, 3.019, 21.747], [3.509, 0.547, 17.021], [8.121, 5.776, 19.565], [6.244, 1.611, 22.228], [9.744, 2.983, 23.699], [2.74, 8.235, 23.697], [6.243, 0.175, 23.754], [2.744, 0.177, 23.755], [4.492, 0.496, 21.936], [7.992, 3.019, 21.744], [2.478, 9.595, 19.053], [9.897, 6.702, 16.674], [2.441, 5.424, 17.53], [1.001, 2.621, 19.529], [4.49, 7.505, 19.327], [2.709, 7.097, 20.145], [0.67, 0.85, 15.225], [0.993, 9.524, 23.326], [7.994, 9.523, 23.324], [9.744, 0.174, 23.756], [4.161, 5.308, 18.817], [6.348, 6.941, 20.004], [6.082, 1.756, 20.155], [7.85, 1.124, 16.168], [4.583, 2.466, 18.163], [7.994, 0.494, 21.937], [0.977, 8.136, 19.616], [4.775, 3.612, 19.696], [9.742, 8.232, 23.694], [0.514, 2.912, 16.063], [1.115, 7.07, 17.901], [7.995, 4.277, 23.324], [6.641, 4.258, 19.594], [9.742, 5.426, 23.753], [8.674, 6.595, 15.072], [0.994, 4.275, 23.331], [2.82, 1.788, 20.068], [6.242, 2.986, 23.696], [8.184, 4.426, 13.502], [0.994, 0.492, 21.936], [0.995, 5.741, 21.938], [2.742, 2.986, 23.701], [9.745, 6.86, 22.224], [4.484, 8.271, 21.742], [9.731, 1.758, 20.179], [4.492, 5.745, 21.936], [5.392, 9.396, 18.957], [8.292, 6.921, 17.934], [9.69, 5.641, 13.49], [4.947, 4.11, 15.026], [7.893, 9.274, 18.717], [6.986, 8.064, 13.069], [0.845, 1.749, 17.762], [1.477, 9.936, 16.731], [9.574, 7.408, 12.62], [8.784, 8.96, 14.259], [9.755, 6.916, 20.152], [9.027, 2.713, 15.821], [0.994, 3.265, 14.177], [3.272, 1.944, 14.37], [7.919, 1.053, 18.261], [1.437, 1.196, 12.962], [6.075, 1.634, 15.872], [9.114, 4.14, 19.052], [2.939, 4.371, 13.872], [2.606, 3.664, 16.417], [7.731, 2.127, 11.62], [2.801, 6.156, 15.527], [8.611, 2.542, 13.636], [6.543, 5.666, 14.254]]}, "run_times": ["melt and quench of 2 cells with the learned potential PET-MAD, 64 runs (166 atoms): 3,061 to 6,061 s each on 4 vCPUs (AMD EPYC, Intel Xeon).", "r²SCAN relaxation, 127 runs (166 atoms): 162 to 914 s each on 16 vCPUs (AMD EPYC, Intel Xeon).", "HSE06 single point, 4 runs (166 atoms): 492 to 948 s each on 16 vCPUs (AMD EPYC, Intel Xeon)."]}